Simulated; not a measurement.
{"formula": "TiV2Cu", "space_group": "P4mm", "property": "magnetic ground state among collinear orders", "method": {"name": "r²SCAN", "program": "dft", "known_error": "On metals of V to Ni other than oxides and halides in our tests, it told rightly whether a magnet has a net moment or is an antiferromagnet in 82 of 96, made strong magnets' net moments 14% too large on average, and gave moments to 13 of 22 that have no magnetic order. Its competing phases and elements may have used any of our builds. Put on one zero, their energies agreed within 0.13 meV per atom in nine of ten, but about one magnetic run in fifty ended in another state."}, "notes": ["The moments are spins alone, and a site's is that within a sphere whose radius is about 0.4 of its atom's shortest bond.", "A label such as V1 counts that element's sites, in the structure's order.", "Plain r²SCAN's moments in the antiferromagnetic metals that we tested were about right where the measured ones are large, but 1 to 2 μB too high where those are about 2 μB or less. Plain r²SCAN also gives moments, small or large, to many metals that have no magnetic order.", "r²SCAN's large moments on V made several metals' volumes over 5% too large in our tests."], "caution": "Some of these results are doubtful; see the notes after them.", "values": {"magnetic_order": "antiferromagnetic", "kind_of_order_is_decided_in_this_method": true, "net_moment_μB_per_formula_unit": 0.0, "site_moments_μB": {"Ti": [0.64, -0.64], "V1": [1.74, -1.74]}, "list_of_orders": [{"order": "the ground state's order (spins opposed in all of the Ti–V1 pairs at 2.83 Å and none at 3.02 Å)", "energy_meV_per_magnetic_atom": -108}, {"order": "spins opposed in all of the Ti–V1 pairs at 2.83 Å and all at 3.02 Å (0.3 μB on Ti)", "energy_meV_per_magnetic_atom": -74}, {"order": "spins opposed in all of the V1–V2 pairs at 2.52 Å (no moment on Ti and 0.4 μB on V)", "energy_meV_per_magnetic_atom": -1.0}, {"order": "no moments", "energy_meV_per_magnetic_atom": 0}]}, "structure": {"cell": {"a": 3.092, "c": 5.901}, "sites": [["Ti", "1a", 0, 0, 0], ["V", "1a", 0, 0, 0.4931], ["V", "1b", 0.5, 0.5, 0.2651], ["Cu", "1b", 0.5, 0.5, 0.7475]], "relaxed_in": "r²SCAN", "starting_structure": "a calculated one from the Alexandria database"}, "ground_state": {"method": "r²SCAN", "program": "dft", "energy_above_hull_meV_per_atom": 66}, "notes_on_the_results": {"notes": ["By their coarse meshes of k-points, the list's energies can be several meV off.", "Spins are opposed in all of the V1–V1 pairs at 3.09 Å and in none at 4.37 Å. The spins form alternating (111) layers, 2.0 Å apart.", "This is the lowest state found from 11 collinear starts. The list's distances and energies, per magnetic atom, are from rougher runs with fewer k-points, on the structure relaxed from parallel spins. With the two compared states relaxed and with the full k-points, this state lies 137 meV per magnetic atom below the state without moments. The atoms that count as magnetic here are half of the V."]}}